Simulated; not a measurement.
{"formula": "BaMgCr2O8", "space_group": "P-3m1", "property": "effective masses", "method": {"name": "r²SCAN without spin–orbit coupling or phonons, as the bare bands' conductivity masses, averaged over each edge's carriers at 300 K", "program": "The DFT code and BoltzTraP2 26.3.1"}, "notes": ["A carrier's mass is the harmonic mean over directions.", "The distance to the next band is the least at one k-point, among the states within 0.1 eV of the edge.", "Values are capped at 50 mₑ. A heavier mass is only rough, and the interpolation's noise can make it far too light.", "The remaining notes are on the crystal's structure and ground state.", "In a chromate or an alkali metal's vanadate, the gap in r²SCAN can be too wide, as four were by 15 to 23% in our tests."], "caution": "Some of these results are doubtful; see the notes after them.", "values": {"electron_mass_mₑ": 5.8, "electron_masses_by_direction_mₑ": {"in the ab plane": 5.1, "along c": 8.1}, "electron_density_of_states_mass_mₑ": 10, "effective_density_of_conduction_states_at_300_K_per_cm3": 8e+20, "conduction_bottom_at": "Γ", "distance_to_the_next_conduction_band_eV": 0.0, "hole_mass_mₑ": 2.4, "hole_masses_by_direction_mₑ": {"in the ab plane": 1.6, "along c": "over 50"}, "hole_density_of_states_mass_mₑ": 4.2, "effective_density_of_valence_states_at_300_K_per_cm3": 2.1e+20, "valence_top_at": "Γ", "distance_to_the_next_valence_band_eV": 0.18}, "structure": {"cell": {"a": 5.441, "c": 7.231}, "sites": [["Ba", "1a", 0, 0, 0], ["Mg", "1b", 0, 0, 0.5], ["Cr", "2d", "1/3", "2/3", 0.2488], ["O", "2d", "1/3", "2/3", 0.0237], ["O", "6i", 0.1681, 0.8319, 0.3195]], "relaxed_in": "r²SCAN", "starting_structure": "a calculated one from the Alexandria database"}, "ground_state": {"method": "r²SCAN", "program": "dft", "energy_above_hull_meV_per_atom": 5, "magnetic_order": "none"}, "notes_on_the_results": {"notes": ["Two bands meet at the conduction bottom.", "Holes, whose edge lies at Γ: 1.62 mₑ in the ab plane and 540 along c, with a harmonic mean of 2.43. Their density-of-states mass, with all bands and valleys, is 4.17 mₑ. At the edge's own wavevector, the next band lies 0.19 eV lower. Among the states within 0.1 eV of the edge, that vertical distance falls to about 0.18 eV."], "on_the_method": {"known_error": "We have no test on bands as narrow as its electrons', whose masses depend strongly on the functional, and whose real carriers often hop as small polarons, while in our tests the holes' masses of nine semiconductors were 13% off HSE06's."}}, "run_times": {"this_property": ["r²SCAN single point with band energies (12 atoms, 72 k-points, bands at 38 k-points): 15 s on 4 vCPUs (AMD EPYC).", "r²SCAN single point with band energies, 4 runs (12 atoms, 72 k-points): from 10 s to 18 s (both of those: bands at 320 k-points) on 16 vCPUs (AMD EPYC), summing to 53 s.", "BoltzTraP2, band interpolation and Boltzmann transport (12 atoms, 8 bands, 350 irreducible k-points): 7 s on 4 vCPUs (AMD EPYC).", "Together these used 16 vCPU-minutes."]}}